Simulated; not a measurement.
{"formula": "K4NiAs2", "space_group": "R-3m", "property": "band gap", "method": {"name": "HSE06, without phonons or spin–orbit coupling", "program": "dft", "known_error": "In our tests on 44 magnetic insulators of 3d metals, HSE06 missed the measured gap, mostly an edge of absorption, by 0.7 eV on average, and was usually too wide."}, "notes": ["Whether the gap is direct is judged in the zone of the magnetic cell, which is twice as large as the crystal's primitive cell and folds its bands.", "HSE06 can open a false gap in a magnetic chalcogenide, pnictide or intermetallic compound of V, Cr, Fe, Co or Ni that is really a metal, or make a real gap far too wide: in one of our tests three times the measured one.", "The remaining notes are on the crystal's structure and ground state.", "r²SCAN+rVV10 can choose the wrong magnetic order, or give one to a crystal that really has none."], "caution": "The crystal's structure or ground state is in some doubt; see the notes after the results.", "structure": {"cell": {"a": 5.592, "c": 26.607}, "sites": [["K", "6c", 0, 0, 0.2094], ["K", "6c", 0, 0, 0.3725], ["Ni", "3a", 0, 0, 0], ["As", "6c", 0, 0, 0.083]], "relaxed_in": "r²SCAN+rVV10", "starting_structure": "a calculated one from the Alexandria database"}, "values": {"band_gap_eV": 1.66, "gap_type": "indirect", "least_direct_gap_eV": 1.75}, "ground_state": {"method": "r²SCAN+rVV10", "program": "dft", "energy_above_hull_meV_per_atom": 33, "band_gap_eV": 0.78, "magnetic_order": "antiferromagnetic"}, "notes_on_the_results": {"notes": ["The remaining notes are on the crystal's structure and ground state.", "A non-collinear magnetic order, of which none was calculated, is likely to be lower."]}, "run_times": {"this_property": ["HSE06 single point with band energies (14 atoms, 18 k-points, bands at 9 k-points, spin-polarised): 1.9 min on 16 vCPUs (Intel Xeon)."]}}